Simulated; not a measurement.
{"formula": "Ni4Co2PdSe12", "space_group": "C2/m", "property": "band gap", "method": {"name": "HSE06, without phonons or spin–orbit coupling", "program": "dft", "known_error": "In our tests HSE06 closed several narrow gaps, of up to 0.3 eV, and an optical one of 0.75 eV. A zero can also be false where the real crystal has a lower symmetry."}, "notes": ["The calculation keeps the crystal's symmetry, so it could miss a gap that needs orbitals or charges to order, or atoms to pair."], "values": {"band_gap_eV": 0.0}, "structure": {"cell": {"a": 11.904, "b": 3.498, "c": 17.026, "beta": 87.68}, "sites": [["Ni", "4i", 0.313, 0, 0.5772], ["Ni", "4i", 0.46, 0, 0.1255], ["Co", "4i", 0.0594, 0, 0.2716], ["Pd", "2a", 0, 0, 0], ["Se", "4i", 0.0553, 0, 0.408], ["Se", "4i", 0.0964, 0, 0.1293], ["Se", "4i", 0.1616, 0, 0.9063], ["Se", "4i", 0.3073, 0, 0.7168], ["Se", "4i", 0.32, 0, 0.437], ["Se", "4i", 0.4317, 0, 0.2613]], "relaxed_in": "r²SCAN+rVV10", "starting_structure": "a calculated one from the Open Quantum Materials Database"}, "ground_state": {"method": "r²SCAN+rVV10", "program": "dft", "energy_above_hull_meV_per_atom": 54, "band_gap_eV": 0.0, "magnetic_order": "none"}, "run_times": {"this_property": ["HSE06 single point with band energies (19 atoms, 54 k-points, bands at 8 k-points): 97 s on 32 vCPUs (Intel Xeon).", "HSE06 single point (19 atoms, 54 k-points): 69 s on 32 vCPUs (Intel Xeon).", "Together these used 89 vCPU-minutes."]}}